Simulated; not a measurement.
{"formula": "YGaIrO6", "space_group": "P-31c", "property": "orbital make-up of the electronic states", "method": {"name": "r²SCAN, with Löwdin's projections of the states", "program": "our DFT code", "known_error": "In our tests on 61 crystals, our DFT code and VASP agreed within 0.05 eV on a centre and 1 point on a share nine times in ten, but another choice of orbitals often changes a share by 10 to 60% of itself, and typically moves a centre by 0.1 eV, or by 0.3 for an early metal's d and 0.7 for a metal's p."}, "notes": ["Our DFT code projects the states on free atoms' orbitals, made orthogonal by Löwdin's method, and our own script averages over energy, so counts and shares are approximate.", "A shell's centre is the mean energy of the middle 80% of its filled states, over all its element's atoms, and its marks are the means around their 10% and 90% points. Its count includes its share of the bonds, so a formally empty shell has one too.", "What a shell has below the lowest energy that is counted, as in the 2s bands of N, O and F, is left out, so its count can be short.", "Energies are from the valence-band top, and states are counted down to −12 eV, or −17 for Ga 4s. A shell may have gaps between its marks, so its centre is a mean and needn't be a level. Weight in a distant band can pull a mark far out, and the centre too.", "The shares of the highest filled and the lowest empty state are means over any states that are degenerate with them. Those within 0.3 eV can differ, since a flatter band nearby can outweigh that state.", "The rest of the states lies in shells that aren't named, such as most elements' outer s, or in no orbital, as between the atoms. Most metals' empty p shells aren't projected on, so their neighbours' counts and shares take in part of that weight.", "The d shell of Y is wide enough to take in part of the neighbours' states, so its weight in the filled states can be too high.", "These states are calculated without spin–orbit coupling, which would split Ir 5d.", "The remaining notes are on the crystal's structure and ground state.", "The magnetic orders were compared without spin–orbit coupling, which is strong on Ir, and can change which is lowest.", "r²SCAN can choose the wrong magnetic order, or give one to a crystal that really has none."], "caution": "The crystal's structure or ground state is in some doubt; see the notes after the results.", "values": {"filled_shells": {"Y 4d": {"electrons_per_atom": 1.0, "centre_eV": -3.49, "lower_mark_eV": -6.4, "upper_mark_eV": -1.2}, "Ga 4s": {"electrons_per_atom": 0.5, "centre_eV": -5.91, "lower_mark_eV": -7.3, "upper_mark_eV": -2.9}, "Ga 4p": {"electrons_per_atom": 0.7, "centre_eV": -4.42, "lower_mark_eV": -6.7, "upper_mark_eV": -1.9}, "Ir 5d": {"electrons_per_atom": 6.0, "centre_eV": -4.94, "lower_mark_eV": -7.0, "upper_mark_eV": -0.5}, "O 2p": {"electrons_per_atom": 4.9, "centre_eV": -3.09, "lower_mark_eV": -6.3, "upper_mark_eV": -1.0}}, "shares_within_0.3_eV_of_the_valence_band_top_percent": {"O 2p": 63, "Ir 5d": 33, "Y 4d": 2, "Ga 4p": 1, "the rest": 2}, "shares_within_0.3_eV_of_the_conduction_band_bottom_percent": {"Ir 5d": 51, "O 2p": 42, "Y 4d": 3, "Ga 4s": 1, "Ga 4p": 1, "the rest": 2}, "shares_of_the_highest_filled_state_percent": {"O 2p": 66, "Ir 5d": 31, "Y 4d": 1, "the rest": 1}, "shares_of_the_lowest_empty_state_percent": {"Ir 5d": 53, "O 2p": 38, "Y 4d": 4, "Ga 4s": 2, "Ga 4p": 1, "the rest": 2}}, "structure": {"cell": {"a": 5.103, "c": 9.691}, "sites": [["Y", "2b", 0, 0, 0], ["Ga", "2c", "1/3", "2/3", 0.25], ["Ir", "2d", "2/3", "1/3", 0.25], ["O", "12i", 0.0074, 0.364, 0.6407]], "relaxed_in": "r²SCAN", "starting_structure": "a calculated one from the Alexandria database"}, "ground_state": {"method": "r²SCAN", "program": "our DFT code", "energy_above_hull_meV_per_atom": 34, "magnetic_order": "antiferromagnetic", "kind_of_order_is_decided_in_this_method": false}, "notes_on_the_results": {"notes": ["The remaining notes are on the crystal's structure and ground state.", "The magnetic order is undecided, since the states that were compared may fill their orbitals differently.", "Without a U, the gap in r²SCAN of a compound with moments on an open d shell can be several times too narrow."]}, "run_times": {"this_property": ["Our DFT code, r²SCAN single point with density of states (36 atoms, 72 k-points, 462-point k-mesh for the density of states, spin-polarised): 1.9 min on 16 vCPUs (AMD EPYC)."]}}